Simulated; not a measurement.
{"formula": "AlWO4", "space_group": "Cmmm", "property": "magnetic ground state among collinear orders", "method": {"name": "r²SCAN+U (U = 3 eV on W)", "program": "dft", "known_error": "On oxides and halides with a U in our tests, it told rightly whether a magnet has a net moment or is an antiferromagnet in 158 of 184, missed measured ordered moments by 0.3 μB on average, and gave an order to 10 of 11 that really have none."}, "notes": ["The moments are spins alone, and a site's is that within a sphere whose radius is about 0.4 of its atom's shortest bond. That holds only a third to three quarters of a 4d or 5d ion's spin.", "The values with spin–orbit coupling rest on a further run, with no atom moved and the spins started along c. All the others leave it out.", "A measured crystal that otherwise matches it is reported with a distortion to a lower symmetry, which the calculated one lacks.", "The gap in r²SCAN+U may be too narrow, but a U on Mo or W can also open a gap in a crystal that is really a metal.", "The magnetic orders were compared without spin–orbit coupling, which is strong on W, and can change which is lowest.", "A U can give moments to a compound with one d electron that really has none, as it does the metal SrVO₃, and VO₂, whose ions really pair."], "caution": "Some of these results are doubtful; see the notes after them.", "structure": {"cell": {"a": 6.304, "b": 6.467, "c": 2.961}, "sites": [["Al", "2a", 0, 0, 0], ["W", "2c", 0.5, 0, 0.5], ["O", "4h", 0.1973, 0, 0.5], ["O", "4i", 0, 0.2906, 0]], "relaxed_in": "r²SCAN+U (U = 3 eV on W)", "starting_structure": "a calculated one from the Materials Project"}, "values": {"magnetic_order": "antiferromagnetic", "kind_of_order_is_decided_in_this_method": true, "net_moment_μB_per_formula_unit": 0.0, "site_moments_μB": {"W": [0.41, -0.41]}, "with_spin_orbit": {"sizes_of_spin_moments_μB": {"W": 0.4}}, "without_it_on_the_same_k_points": {"sizes_of_spin_moments_μB": {"W": 0.41}}, "list_of_orders": [{"order": "the ground state's order (spins opposed in all of the W–W pairs at 2.96 Å and all at 4.52 Å)", "energy_meV_per_magnetic_atom": -168}, {"order": "spins opposed in all of the W–W pairs at 2.96 Å and half at 4.52 Å", "energy_meV_per_magnetic_atom": -168}, {"order": "spins opposed in all of the W–W pairs at 2.96 Å and none at 4.52 Å", "energy_meV_per_magnetic_atom": -168}, {"order": "spins opposed in half of the W–W pairs at 2.96 Å and none at 4.52 Å", "energy_meV_per_magnetic_atom": -91}, {"order": "parallel spins", "energy_meV_per_magnetic_atom": 0}]}, "ground_state": {"method": "r²SCAN+U", "program": "dft", "energy_above_hull_meV_per_atom": 7}, "notes_on_the_results": {"notes": ["By their coarse meshes of k-points, the list's energies can be several meV off.", "The crystal lies 7 meV per atom above another structure of this formula, a measured one (COD 1544388) in space group C2/m.", "Two compounds that might be among its lowest competing phases, W₈O₂₁ (from the Materials Project, space group Pbam, with 116 atoms in its primitive cell) and W₂₅O₇₃ (from the Materials Project, space group P2/c, with 196 atoms in its primitive cell), went uncalculated, so the energy above the hull may be too low.", "Spins are opposed in all of the W–W pairs at 2.96 Å.", "This is the lowest state found from 15 collinear starts. The list's distances and energies, per W, are from rougher runs with fewer k-points, on one structure close to the final one. With the two compared states relaxed and with the full k-points, this state lies 90 meV per W below parallel spins. The list leaves out further states, from +215 up.", "The electrons with a U may settle in several states, and this is the lowest that a search found in this cell.", "A U works against bonds between atoms of Mo or W, and favours moments in their place: in our tests with r²SCAN, it removed the pairs of MoO₂'s measured structure, and took the real La₂Mo₂O₇ from 9 to 67 meV per atom above the hull. Here such atoms have moments and lie near enough to bond, so those moments, the structure and any gap may be false, and the crystal may seem more stable than it is."]}}